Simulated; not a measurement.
{"formula": "BiSF", "space_group": "P6_3mc", "property": "electric field gradients and quadrupole couplings", "method": {"name": "r²SCAN", "program": "dft", "known_error": "In our tests on 74 crystals, 83 quadrupole couplings of various elements lay typically 10% from the measured ones, and within 25% four times in five, though small ones can be far off."}, "notes": ["The gradients are for atoms at rest. Vzz is the tensor's principal value of largest size. A coupling is the size of eQVzz/h, for the isotope's tabulated quadrupole moment Q (Stone, IAEA, INDC(NDS)-0833, 2021, and for Bi arXiv:2503.19488). The gradients are calculated with harder PAW data than usual, which can change the gradients at elements other than Bi by about a tenth.", "Spin–orbit coupling is left out, which can move the gradients at and beside Bi. In our tests it moved some heavy elements' by next to nothing, and Bi's in Bi₂Se₃ by over half.", "The remaining notes are on the crystal's structure and ground state.", "Without spin–orbit coupling, the gap in r²SCAN of a compound of Pb, Bi or Po can be far wider than the real one, as it is in PbTe and Bi₂Te₃.", "With spin–orbit coupling a gap in r²SCAN is usually too narrow, so it needn't be nearer the real one than the gap without."], "structure": {"cell": {"a": 4.043, "c": 9.226}, "sites": [["Bi", "2b", "1/3", "2/3", 0], ["S", "2b", "1/3", "2/3", 0.3425], ["F", "2a", 0, 0, 0.0847]], "relaxed_in": "r²SCAN", "starting_structure": "a calculated one from the Open Quantum Materials Database"}, "values": {"sites": {"Bi": {"Vzz_1e21_V_per_m2": -10.7, "asymmetry": 0.0, "Vzz_axis": "along c", "isotope": "209Bi", "quadrupole_coupling_size_MHz": 109, "highest_NQR_line_MHz": 18.1}, "S": {"Vzz_1e21_V_per_m2": -2.1, "asymmetry": 0.0, "isotope": "33S", "quadrupole_coupling_size_MHz": 3.52, "highest_NQR_line_MHz": 1.76}, "F": {"Vzz_1e21_V_per_m2": -4.68, "asymmetry": 0.0}}}, "ground_state": {"method": "r²SCAN", "program": "dft", "energy_above_hull_meV_per_atom": 61, "magnetic_order": "none"}, "notes_on_the_results": {"notes": ["By Löwdin's projections, Bi's p orbital along the axis of Vzz holds 0.67 electrons, and the two across it 0.59 each on average. These counts move charge from anions to cations, so they compare only between sites with like neighbours, and to about 0.03 electron. In our tests an imbalance of under 0.2 electron followed the gradient poorly."]}, "run_times": {"this_property": ["r²SCAN single point with electric field gradients (6 atoms, 324 k-points, 800 eV cutoff): 12 s on 4 vCPUs (AMD EPYC).", "r²SCAN single point (6 atoms, 324 k-points): 9 s on 4 vCPUs (AMD EPYC).", "Together these used 84 vCPU-seconds."]}}